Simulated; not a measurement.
{"formula": "LaMg3Bi3", "space_group": "R-3", "property": "point defect", "of": {"defect": "interstitial H"}, "method": {"name": "DD-RSH-CAM supercell at one k-point, with the atoms held where r²SCAN+rVV10 left them after a search in PBEsol, and corrected for its size", "program": "VASP 6.6.1, with our DFT code for the band gap and the permittivities, our DFT code for the step to the valence-band top, and pydefect 0.10.1 for the correction", "known_error": "Hydrogen's levels were 0.13 eV from measured ones on average in eight semiconductors. Any check of this hybrid's levels against measurement, here or in the notes, used r²SCAN's step from the supercell's highest filled level to the valence-band top. None was repeated with the hybrid's own step, which is used here. That step is calculated in our DFT code, and is taken to be the same in VASP."}, "notes": ["Charges from +1 to −3 were calculated, in a supercell of 56 atoms whose images lie 12.2 Å apart. There, at one mean-value k-point, away from Γ, VASP relaxed 14 defect structures with PBEsol, and then, with r²SCAN+rVV10, the best at each charge that the defect held. A relaxation stops, often at its first step in the second functional, once it is predicted to gain under 4 meV more in the first or 8 meV in the second, and that gain is counted. One that runs out of steps may have up to 50 meV left. The size correction (after Kumagai and Oba) uses a static permittivity of 18 to 24 by axis.", "Only its likeliest places were calculated, so a lower one may have been missed. Only the nearest neighbours are listed, so longer bonds may be left out.", "A shallow level's depth isn't the hybrid's own, since the model takes its mass and permittivity from the study in r²SCAN.", "The remaining notes are on the crystal's structure and ground state.", "Without spin–orbit coupling, the gap in r²SCAN+rVV10 of a compound of Pb, Bi or Po can be far wider than the real one, as it is in PbTe and Bi₂Te₃.", "With spin–orbit coupling a gap in r²SCAN+rVV10 is usually too narrow, so it needn't be nearer the real one than the gap without."], "caution": "Some of these results are doubtful; see the notes after them.", "values": {"host_band_gap_eV": 0.94, "stable_charges": [0, -1], "transition_levels": [{"charges": "0/-1", "above_valence_band_eV": 0.01, "below_conduction_band_eV": 0.92, "kind": "shallow acceptor"}]}, "structure": {"cell": {"a": 8.25, "c": 22.95}, "sites": [["La", "6c", 0, 0, 0.1663], ["Mg", "18f", 0.0022, 0.3343, 0.6235], ["Bi", "18f", 0.0014, 0.3319, 0.42]], "relaxed_in": "r²SCAN+rVV10", "starting_structure": "a guess, made by putting other elements into another crystal's structure, and relaxing or resizing it with learned potentials"}, "ground_state": {"method": "r²SCAN+rVV10", "program": "our DFT code", "energy_above_hull_meV_per_atom": 0, "magnetic_order": "none"}, "notes_on_the_results": {"notes": ["VASP then ran DD-RSH-CAM on four of the defect's structures and on the perfect cell, with the atoms held. Those are the states that were stable in r²SCAN or might become so, and the hybrid hasn't tested any other charge. The valence-band top is the perfect cell's highest level, moved by DD-RSH-CAM's own step from its k-point to the true top, and the gap of 0.9 eV is DD-RSH-CAM's by our DFT code. These values leave out spin–orbit coupling, which narrows the ground state's gap by 0.48 eV. The step from the perfect cell's highest filled level to the valence-band top is 0.24 eV, by two DD-RSH-CAM runs in our DFT code on r²SCAN+rVV10's structures: the perfect supercell at its one k-point, and the crystal's own cell on a k-mesh. Having only one k-point shifts that level, usually downwards through the exact exchange, and counting the step from it cancels that error. DD-RSH-CAM's share of exact exchange falls from 100% at short range to 8% at long range, which is the inverse of the crystal's electronic permittivity, and is half way between at 0.4 Å.", "As the Fermi level rises through the gap, the defect's charge goes from 0 to −1. (0/−1) is shallow: no deeper state of its hole was found, and a hydrogen-like model with a calculated band mass of 0.35 free-electron masses binds it by roughly 0.012 eV. No positive state was found to be stable in the gap (though the crossing (+1/−1) lies only 0.02 eV inside the valence band).", "Counting from the valence-band top, the study from r²SCAN+rVV10's energies, in HSE06's gap of 1.0 eV, has (0/−1) shallow, about 0.012 eV from the valence-band top by a hydrogen-like model.", "At a charge of −1, it has 1 Mg at 2.02 Å and 2 La at 2.32 Å.", "In DD-RSH-CAM some of the charge is in a band at a charge of 0, so that state is left out.", "Much of the conduction-band bottom lies on La, whose 4f levels r²SCAN+rVV10 misplaces, so the defect's levels are less sure than usual.", "These further numbers aren't settled. A state at a charge of 0 isn't counted, since some of the charge is in a band. If it is counted, then by DD-RSH-CAM's own states, at +1, 0, −1 and −2, (0/−1) lies 0.02 eV inside the valence band. The energy of so spread a hole depends on the cell. At its one k-point, the perfect crystal's highest filled level lies 0.24 eV below the valence-band top, and the hole gains up to 0.12 eV by exchange with itself."]}, "run_times": {"this_property": ["Our DFT code, r²SCAN DFPT permittivity and Born charges with their ground state (14 atoms, 4×4×4 k-mesh, 6×6×6 k-mesh for the density and further k-points of its own for the field's response): 2.8 min on 16 vCPUs (AMD EPYC).", "Our DFT code, RPA@r²SCAN dielectric matrix at one q-point with its ground state (14 atoms, 1 k-point, 1,881 empty bands, 150 eV screening cutoff): 20 s on 16 vCPUs (AMD EPYC).", "Our DFT code, DD-RSH-CAM single point (14 atoms, 50 k-points): 1.9 min on 16 vCPUs (AMD EPYC).", "Our DFT code, DD-RSH-CAM's screened stand-in single point with band energies (14 atoms, 50 k-points, bands at 2 k-points): 5.2 min on 16 vCPUs (AMD EPYC).", "Our DFT code, r²SCAN single point, 2 runs (14 atoms): 7 s (25 k-points) and 18 s (98 k-points) on 4 vCPUs (AMD EPYC).", "Our DFT code, r²SCAN single point with band energies, 2 runs (14 atoms, 25 k-points): 8 s (bands at 32 k-points) and 15 s (bands at 44 k-points) on 16 vCPUs (AMD EPYC).", "Our DFT code, r²SCAN single point with band energies (14 atoms, 25 k-points, bands at 15 k-points): 11 s on 4 vCPUs (AMD EPYC).", "Our DFT code, HSE06 single point with band energies (14 atoms, 50 k-points, bands at 1 k-point): 2.5 min on 16 vCPUs (AMD EPYC).", "Our DFT code, r²SCAN single point with band energies (14 atoms, 50 k-points, bands at 4 k-points): 26 s on 4 vCPUs (Intel Xeon).", "Our DFT code, r²SCAN DFPT Γ-point phonons, permittivity and Born charges with their ground state (14 atoms, 4×4×4 k-mesh, 6×6×6 k-mesh for the density and further k-points of its own for the field's response): 3.4 min on 16 vCPUs (AMD EPYC).", "pydefect, finite-size charge corrections, 18 runs: 2 to 3 s each on 4 vCPUs, summing to 39 s.", "Our DFT code, DD-RSH-CAM single point of the perfect supercell for the step to the valence-band top (56 atoms, 1 k-point): 71 s on 16 vCPUs (Intel Xeon).", "Our DFT code, DD-RSH-CAM single point with band edges for the step to the valence-band top (14 atoms, 64 k-points): 78 s on 16 vCPUs (Intel Xeon).", "Its runs, timed or not, include those on the perfect crystal, and the semilocal search for the defect's structures."]}}